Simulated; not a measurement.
{"formula": "Tl2PuI4Br2", "space_group": "P-1", "property": "altermagnetism and spin splitting", "method": {"name": "r²SCAN+U (U = 1 eV on Pu)", "program": "dft", "known_error": "Its classing of a given order agreed with a second analysis for all 137 antiferromagnets in our tests, so it is as sure as the calculated order and structure."}, "notes": ["The values leave out spin–orbit coupling.", "The remaining notes are on the crystal's structure and ground state.", "The moments on plutonium are the spins alone, without the orbital moment, which opposes the spin and is usually as large or larger. The real moments on plutonium, and their order, may be quite different, or they may vanish. With five 5f electrons plutonium's real moment is about 1 μB at most, and with six it is zero, so a larger spin here doesn't mean a larger real moment.", "An order of f orbitals can distort a crystal far more here than it really does.", "r²SCAN+U can choose the wrong magnetic order, or give one to a crystal that really has none."], "structure": {"cell": {"a": 7.767, "b": 8.122, "c": 8.135, "alpha": 95.35, "beta": 117.74, "gamma": 115.8}, "sites": [["Tl", "2i", 0.4246, 0.6982, 0.3001], ["Pu", "1a", 0, 0, 0], ["I", "2i", 0.097, 0.3176, 0.8291], ["I", "2i", 0.4931, 0.8498, 0.7617], ["Br", "2i", 0.1067, 0.2732, 0.3194]], "relaxed_in": "r²SCAN+U (U = 1 eV on Pu)", "starting_structure": "a calculated one from the Alexandria database"}, "values": {"is_altermagnet": false, "largest_spin_moment_within_a_sphere_μB": 4.2}, "ground_state": {"method": "r²SCAN+U", "program": "dft", "energy_above_hull_meV_per_atom": 50, "magnetic_order": "antiferromagnetic"}, "notes_on_the_results": {"notes": ["In the calculated order, spins are opposed in all of the Pu–Pu pairs at 7.77 Å and in all at 8.14 Å. The real crystal's pattern can be another.", "It isn't an altermagnet, since a translation takes one spin's atoms to the other's, which makes the two spins' bands the same at every k-point. None of the orders that were searched is one.", "The remaining notes are on the crystal's structure and ground state.", "The crystal's relaxation began in space group C2/m with 9 atoms in the primitive cell, and didn't keep that symmetry.", "The spins lie 7.8 Å or more apart and hardly couple, so they would be paramagnetic at all but the lowest temperatures."]}}